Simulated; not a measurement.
{"formula": "BN", "space_group": "P6_3/mmc", "property": "point defect", "of": {"defect": "P on B's site"}, "method": {"name": "HSE06 supercell at one k-point, with the atoms relaxed from where r²SCAN+rVV10 left them after a search in PBEsol, and corrected for its size", "program": "VASP 6.6.1, with our DFT code for the band gap and the permittivities, and pydefect 0.10.1 for the correction", "known_error": "This sort of defect wasn't checked systematically, but donors' levels deeper than 0.1 eV were 0.3 eV from measured ones on average, and anion vacancies' 0.5 eV; those tests had no relaxation in the hybrid. This method failed a later check on impurities of many sorts, though it would have passed without the cases in Ge. It missed 11 of 52 measured levels, and we allowed at most a fifth. With each missed one put at a band edge, it was off by 17% of the gap on average, and a guess of mid-gap by 24%. That leaves out 54 more, which it hadn't settled or hadn't been run for. Of the 33 in hosts other than Ge it missed 2, and was off by 9%, against that guess's 24%."}, "notes": ["Charges from +2 to −2 were calculated, in a supercell of 96 atoms whose images lie 9.9 Å apart. There, at one mean-value k-point, away from Γ, VASP relaxed 14 defect structures with PBEsol, and then, with r²SCAN+rVV10, the best at each charge that the defect held. A relaxation stops, often at its first step in the second functional, once it is predicted to gain under 4 meV more in the first or 8 meV in the second, and that gain is counted. One that runs out of steps may have up to 50 meV left. The size correction (after Kumagai and Oba) uses a static permittivity of 3.2 to 6.3 by axis.", "Only the nearest neighbours are listed, so longer bonds may be left out.", "The remaining notes are on the crystal's structure and ground state.", "The gap in r²SCAN+rVV10 is typically 20 to 30% too narrow, by our tests."], "caution": "Some of these results are doubtful; see the notes after them.", "values": {"stable_charges": null, "transition_levels": null}, "structure": {"cell": {"a": 2.501, "c": 6.526}, "sites": [["B", "2c", "1/3", "2/3", 0.25], ["N", "2d", "1/3", "2/3", 0.75]], "relaxed_in": "r²SCAN+rVV10", "starting_structure": "a measured one from the Crystallography Open Database"}, "ground_state": {"method": "r²SCAN+rVV10", "program": "our DFT code", "energy_above_hull_meV_per_atom": 0, "magnetic_order": "none"}, "notes_on_the_results": {"notes": ["The defect's levels aren't settled, since at a charge of −1 and −2 the whole cell rearranged. Started from the same rearrangement, the perfect supercell gains nothing that matters in PBEsol, so the rearrangement is the defect's own, and reaches too far for this cell. The study goes on without counting those runs of the defect, so none of the numbers below is settled. That leaves no calculated state at a charge of −1 and −2, though one there may be stable. It may lie far lower, so any formation energy below may be far too high, and any charge beyond those that were calculated is a guess.", "VASP then relaxed the perfect cell and five of the defect's structures in HSE06, on the same lattice but without dispersion forces. The perfect cell's atoms hardly moved. The valence-band top is the perfect cell's highest level, moved by r²SCAN's step from its k-point to the true top, and the gap of 5.5 eV is HSE06's by our DFT code.", "As the Fermi level rises through the gap, the defect's charge goes from +2 to +1, then 0. (+2/+1) lies 1.37 eV above the valence-band top and 4.15 eV below the conduction-band bottom. (+1/0) lies 1.66 eV above the valence-band top and 3.85 eV below the conduction-band bottom.", "Counting from the valence-band top, the study from r²SCAN+rVV10's energies, in the same gap, has (+2/+1) at 1.23 eV; (+1/0) at 1.73 eV.", "At a charge of +2, it has 4 N at 1.59 to 1.84 Å, where B had 3 N at 1.44 Å, and lies 0.8 Å off the site. At a charge of +1, with one unpaired electron and 44% of the atoms' spin on one P, it has 3 N at 1.61 Å, where B had 3 N at 1.44 Å, and lies 0.5 Å off the site. At a charge of 0, it has 3 N at 1.69 Å, where B had 3 N at 1.44 Å, and lies 0.6 Å off the site.", "The defect's own relaxation in HSE06 gained 0.02 eV at +2, 0.01 eV at +1 and 0.01 eV at 0.", "At a charge of +1 the defect can capture an electron from the conduction-band bottom, which frees 3.85 eV. Its luminescence isn't settled, since its levels aren't, so these numbers are only for information. The atoms then move, by 1.9 amu^½ Å in mass-weighted distance, and give 1.07 eV to phonons, so the emission peaks at 2.78 eV. Of that relaxation, 0.14 eV is the correction for the cell's size, mostly for the ions' polarisation beyond it. The motion and its forces are only those within the cell. By the forces that set off that motion, the phonons' mean energy is 100 meV, and so the Huang–Rhys factor is 11. That makes the band 0.77 eV wide at half its height in the cold, and 0.79 eV at 300 K. The two states' parabolas cross 1.8 eV up, which is the classical barrier to capture without light. Any error in HSE06's gap passes into these energies.", "At a charge of −1 and −2 at least one starting structure didn't settle, or rearranged the whole cell, and is left out.", "These further numbers aren't settled. States at a charge of −1 and −2 aren't counted, since the whole cell rearranged before the hybrid's own relaxation. If they are counted, then by HSE06's own states, at +2, +1, 0, −1 and −2, the uncounted state at a charge of −1 misses being stable by 0.03 eV, and the uncounted state at a charge of −2 misses being stable by 0.39 eV.", "No functional gave this defect settled charges or levels, so there are none to compare. The defect wasn't calculated in DD-RSH-CAM.", "Across a series of dopants on B's site in this crystal, r²SCAN+rVV10, HSE06 and DD-RSH-CAM mostly agree on the trend of the levels that all three give as values. Among 12 dopants, 66 pairs of those levels have the same charges and lie at least 5% of the gap apart in some functional, and all three put 54 of these pairs in the same order. That leaves out any level that one of them doesn't settle, on which they may agree less. On whether a dopant can turn positive, negative, both or neither anywhere in the gap, they agree for 9 of the 9 whose stable charges all three give."]}, "run_times": {"this_property": ["Our DFT code, r²SCAN single point, 2 runs (4 atoms): 3 s (324 k-points) and 7 s (1,350 k-points) on 4 vCPUs.", "Our DFT code, r²SCAN single point with band energies, 4 runs (4 atoms): from 2 s (720 k-points, bands at 4 k-points) to 4 s (324 k-points, bands at 140 k-points) on 4 vCPUs, summing to 12 s.", "Our DFT code, HSE06 single point with band energies (4 atoms, 192 k-points, bands at 6 k-points): 12 s on 16 vCPUs (AMD EPYC).", "Our DFT code, r²SCAN DFPT Γ-point phonons, permittivity and Born charges with their ground state (4 atoms, 324 k-points, further k-points of its own for the field's response): 8 s on 4 vCPUs (Intel Xeon 6975P-C).", "pydefect, finite-size charge corrections, 20 runs: 2 to 3 s each on 4 vCPUs (AMD EPYC), summing to 44 s.", "Its runs, timed or not, include those on the perfect crystal, and the semilocal search for the defect's structures."]}}